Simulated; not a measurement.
{"formula": "Ca5Ga2", "space_group": "Ibam", "property": "plasma frequency and Fermi velocity", "method": {"name": "r²SCAN", "program": "The DFT code and BoltzTraP2 26.3.1", "known_error": "In our tests on 28 metals, its plasma frequencies missed the measured ones by 13% in the median and were mostly too high, most of all in the magnets Fe and FeSn, at 1.7 and 2.6 times the measured."}, "notes": ["BoltzTraP2 interpolated the bands from 613 irreducible k-points. The sums over the Fermi surface are at 300 K, without spin–orbit coupling. The plasma frequency is Drude's, unscreened. All electrons are taken to have one mean free path λ, which isn't calculated. Correlations that make electrons heavier are left out."], "caution": "Some of these results are doubtful; see the notes after them.", "structure": {"cell": {"a": 7.597, "b": 15.709, "c": 7.069}, "sites": [["Ca", "4a", 0, 0, 0.25], ["Ca", "8g", 0, 0.2309, 0.25], ["Ca", "8j", 0.1434, 0.4174, 0], ["Ga", "8j", 0.2508, 0.6218, 0]], "relaxed_in": "r²SCAN", "starting_structure": "a calculated one from the Alexandria database"}, "values": {"plasma_frequency_eV": 1.12, "rms_fermi_velocity_1e5_m_per_s": 2.48, "resistivity_times_mean_free_path_1e-16_ohm_m2": 115, "lowest_plasma_frequency_eV": 0.81, "highest_plasma_frequency_eV": 1.26, "resistivity_times_mean_free_path_along_best_axis_1e-16_ohm_m2": 85.1, "resistivity_times_mean_free_path_along_worst_axis_1e-16_ohm_m2": 258}, "ground_state": {"method": "r²SCAN", "program": "dft", "energy_above_hull_meV_per_atom": 28, "magnetic_order": "none"}, "notes_on_the_results": {"notes": ["The plasma frequency is 1.26 eV along a, 1.24 along c and 0.81 along b, with a root mean square of 1.12. On their own k-mesh, these sums have 0.24 states per eV and atom at the Fermi level.", "The resistivity times λ is 85.1 × 10⁻¹⁶ Ω m² along c, 96.6 along a and 258 along b, with a harmonic mean of 115.", "In this method it has few carriers, whose number rests on a slight overlap of the bands, so these figures are only rough."]}, "run_times": {"this_property": ["r²SCAN single point with band energies, 7 runs (14 atoms, 120 k-points): from 12 s (bands at 40 k-points) to 44 s (bands at 320 k-points) on 16 vCPUs (AMD EPYC), summing to 3.5 min.", "BoltzTraP2, band interpolation and Boltzmann transport, 4 runs (14 atoms): from 3 s (9 bands, 40 irreducible k-points) to 5 s (10 bands, 613 irreducible k-points) on 4 vCPUs (AMD EPYC), summing to 14 s.", "Together these used 56 vCPU-minutes."]}}